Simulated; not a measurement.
{"fragment": "TiCl", "formula": "TiCl", "face": "C49-TiSi₂(021)", "about": "Part of a network of reactions for the thermal atomic layer deposition of TiSi2 on itself. The slab was cut from the crystal at rev-vdW-DF2's lattice (a = 3.537, b = 13.585, c = 3.572 Å), and is 8.6 Å thick, with its lowest 56% of atoms held and Si outermost. In rev-vdW-DF2 it had the lowest surface energy, by only 0.1%, of 34 endings of 9 low-index faces that aren't polar, each in its smallest cell, at chemical potentials midway between those of the film's equilibria with its two neighbouring solids. In rev-vdW-DF2's tests of this slab with Cl, CO and an adatom, a finer k-mesh than the energies' moved an energy of adsorption by up to 0.010 eV (0.7%), a wider cell (where the site was the same) by 0.01 eV (0.8%), and more held layers by 0.04 eV (3.3%), where the percentages are of those energies' mean size. By rev-vdW-DF2's static energies this ending would take up more Si even at the film's Si-poor limit, so a lone fragment here binds to a face that would probably be partly covered. The solid TiSi2 of a cycle's reactions is the usual form, against which this one's static energy is -0.015 eV an atom in rev-vdW-DF2. The film is taken to be this form of the crystal, though it may grow in another, or be amorphous.", "method": "Plane-wave PAW DFT. rev-vdW-DF2 made the structures and vibrations, from starts that learned potentials proposed, and r²SCAN+rVV10, optB88-vdW and RPBE are single points on those structures. optB88-vdW is close kin to rev-vdW-DF2, so their agreement shows little, and RPBE has no dispersion, so it binds large fragments too weakly. A star marks what is adsorbed. Each fragment is alone in its cell on a clean face, where a film that grows is crowded and rough. Energies are electronic, with no zero-point energy unless they say so. The slab is Ti30Si60, with its lowest 50 atoms held, in a cell of 1.36 nm² by 25 Å, with a dipole correction. Its k-mesh is 2×2 shifted for structures and 3×3 for energies, which are extrapolated from a Gaussian smearing of 0.2 eV. Each energy had a search for lower electronic states. rev-vdW-DF2's also tested for a magnet, and the other methods have spin only where it found one. Free molecules and solids were relaxed in rev-vdW-DF2 too, in cells and meshes of their own, and each method has one cutoff for them and the slab. Atoms count as bonded within 1.22 times the sum of their covalent radii plus 0.1 Å, and hollows of different stacking aren't told apart. Wavenumbers are with the slab held still, so by the reduced mass the stretch of a bond to one of its atoms is too low, by up to about half where that atom is much the lighter.", "search": "The learned potential PET-MAD relaxed 40 starts, which were made by docking it at random sites. It then tried 16 changes to the lowest. Another learned potential relaxed 48 more starts. DFT relaxed 2 of the proposed structures.", "known_errors": ["Against 9 binding energies of H, O and small molecules on Ru, Rh and Ir, derived from measurements, the mean absolute error was 0.33 eV (29% of the mean size) in rev-vdW-DF2, 0.49 (43%) in r²SCAN+rVV10, 0.33 (29%) in optB88-vdW and 0.29 (25%) in RPBE. In rev-vdW-DF2, all of them were too strong. RPBE's error is mostly that of NH₃ and two alkanes, which it binds too weakly or not at all. In rev-vdW-DF2, 7 differences between them of over 0.2 eV (0.61 on average) were 25% off, and 100% had the right sign. So rev-vdW-DF2 missed our pass mark (0.2 eV and 25%, with differences under 50% off and 85% right in sign). Trends between faces are barely tested. No measured case had a halogen, a precursor or a large ligand, or was on Mo or a compound.", "In all 26 whole reactions that were checked against tabulated enthalpies (of metal halides, carbonyls and RuO₄), all four methods put the way from the gaseous precursor to the film too far uphill, by a mean 1.6 to 1.9 eV a molecule (47% to 57% of the mean size). Their spread doesn't show this error, and how it's shared among the steps is unknown.", "A random 75 early fragments were searched again, about three times as hard and from another seed. In rev-vdW-DF2 that found a state over 0.1 eV lower (3% of a mean formation energy) in 6 of them, by at most 0.8 eV. The larger ones among them had had about 50 to 65 starts on PET-MAD, where later ones have 112."], "formation_energy_eV": {"reaction": "Ti(solid) + HCl(g) → TiCl* + 0.5 H2(g)", "rev-vdW-DF2": -2.64, "r²SCAN+rVV10": -2.85, "optB88-vdW": -2.69, "RPBE": -2.41, "range": "0.44 eV, 17% of their mean size (0.21 eV without RPBE)", "signs": "agree"}, "in_rev-vdW-DF2": {"bonded": "Ti to 4 Si and 2 Ti", "bonds_to_the_slab_Å": {"Ti1–Si(s)": [2.51, 2.51, 2.65, 2.9], "Ti1–Ti(s)": [2.87, 2.87]}, "own_bonds_Å": {"Ti1–Cl2": 2.22}, "bader_charge_e": 0.65, "bader_charges_e": {"Ti1": 1.23, "Cl2": -0.59}, "work_function_eV": {"clean": 4.95, "with_it": 5.24}, "d_band_centre_of_the_bonded_atoms_when_clean_eV": 1.01, "largest_move_of_a_slab_atom_Å": 0.15, "wavenumbers_cm-1": "43 44 157 179 234 433", "poses_and_their_eV_above_it_on_the_structures_mesh": [["Ti to 4 Si and 2 Ti", 0.0], ["Ti to 4 Si and 1 Ti", 0.67]], "structure_Å": "Ti1 0.00 0.00 0.70; Cl2 0.32 0.36 2.87; Si(s) -0.34 -0.39 -1.90; Ti(s) 2.23 -0.22 -1.09; Ti(s) -0.53 2.18 -1.09; Si(s) 0.52 -2.26 -0.27; Si(s) -2.31 0.20 -0.27; Si(s) 1.85 2.13 0.04"}, "run_times": ["a search for a fragment's poses with the learned potential PET-MAD (92 atoms): 155 s on 16 vCPUs (AMD EPYC).", "relaxations with a learned potential, and not DFT (92 atoms): 6 s on one shared H100.", "rev-vdW-DF2 relaxation of a slab, 3 runs (90 to 92 atoms): 52 to 269 s each on 16 vCPUs (Intel Xeon).", "rev-vdW-DF2 single point on a slab, with a search for lower electronic states, 3 runs (90 to 92 atoms): 31 to 337 s each on 16 vCPUs (AMD EPYC, Intel Xeon).", "r²SCAN+rVV10 single point on a slab, with a search for lower electronic states, 2 runs (90 to 92 atoms): 119 to 373 s each on 16 vCPUs (AMD EPYC, Intel Xeon).", "optB88-vdW single point on a slab, with a search for lower electronic states, 2 runs (90 to 92 atoms): 33 to 115 s each on 16 vCPUs (AMD EPYC, Intel Xeon).", "RPBE single point on a slab, with a search for lower electronic states, 2 runs (90 to 92 atoms): 30 to 44 s each on 16 vCPUs (AMD EPYC, Intel Xeon).", "rev-vdW-DF2 force constants of an adsorbate by finite differences in the DFT code (92 atoms): 298 s on 16 vCPUs (Intel Xeon)."]}